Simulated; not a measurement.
{"formula": "La4AgCu6S10", "space_group": "P-1", "property": "electric field gradients and quadrupole couplings", "method": {"name": "r²SCAN", "program": "dft", "known_error": "In our tests on 74 crystals, 83 quadrupole couplings of various elements lay typically 10% from the measured ones, and within 25% four times in five, though small ones can be far off."}, "notes": ["The gradients are for atoms at rest. Vzz is the tensor's principal value of largest size. A coupling is the size of eQVzz/h, for the isotope's tabulated quadrupole moment Q (Stone, IAEA, INDC(NDS)-0833, 2021). A site's number counts its element's sites in the structure's order."], "caution": "Some of these results are doubtful; see the notes after them.", "structure": {"cell": {"a": 6.62, "b": 7.367, "c": 8.855, "alpha": 83.46, "beta": 73.9, "gamma": 89.46}, "sites": [["Ag", "1a", 0, 0, 0], ["La", "2i", 0.2268, 0.4236, 0.675], ["La", "2i", 0.4465, 0.0886, 0.2493], ["Cu", "2i", 0.0575, 0.8383, 0.5539], ["Cu", "2i", 0.1685, 0.3986, 0.0737], ["Cu", "2i", 0.2628, 0.7046, 0.1543], ["S", "2i", 0.0274, 0.9086, 0.2954], ["S", "2i", 0.1779, 0.4053, 0.3295], ["S", "2i", 0.1827, 0.6804, 0.9179], ["S", "2i", 0.3894, 0.2129, 0.9235], ["S", "2i", 0.4111, 0.7699, 0.5027]], "relaxed_in": "r²SCAN", "starting_structure": "a guess, made by putting other elements into another crystal's structure, and relaxing or resizing it with learned potentials"}, "values": {"sites": {"Ag": {"Vzz_1e21_V_per_m2": 3.7, "asymmetry": 0.98}, "La1": {"Vzz_1e21_V_per_m2": -7.62, "asymmetry": 0.39, "isotope": "139La", "quadrupole_coupling_size_MHz": 37.9, "highest_NQR_line_MHz": 8.0}, "La2": {"Vzz_1e21_V_per_m2": -7.15, "asymmetry": 0.45, "isotope": "139La", "quadrupole_coupling_size_MHz": 35.6, "highest_NQR_line_MHz": 7.48}, "Cu1": {"Vzz_1e21_V_per_m2": 1.87, "asymmetry": 0.39, "Vzz_axis": "towards a neighbouring S", "isotope": "63Cu", "quadrupole_coupling_size_MHz": 9.97, "highest_NQR_line_MHz": 5.11}, "Cu2": {"Vzz_1e21_V_per_m2": 1.79, "asymmetry": 0.09, "Vzz_axis": "towards a neighbouring S", "isotope": "63Cu", "quadrupole_coupling_size_MHz": 9.54, "highest_NQR_line_MHz": 4.78}, "Cu3": {"Vzz_1e21_V_per_m2": 2.55, "asymmetry": 0.14, "Vzz_axis": "towards a neighbouring S", "isotope": "63Cu", "quadrupole_coupling_size_MHz": 13.6, "highest_NQR_line_MHz": 6.81}, "S1": {"Vzz_1e21_V_per_m2": 7.19, "asymmetry": 0.88, "isotope": "33S", "quadrupole_coupling_size_MHz": 12.1, "highest_NQR_line_MHz": 6.77}, "S2": {"Vzz_1e21_V_per_m2": 6.38, "asymmetry": 0.81, "isotope": "33S", "quadrupole_coupling_size_MHz": 10.7, "highest_NQR_line_MHz": 5.91}, "S3": {"Vzz_1e21_V_per_m2": -2.97, "asymmetry": 0.5, "isotope": "33S", "quadrupole_coupling_size_MHz": 4.98, "highest_NQR_line_MHz": 2.59}, "S4": {"Vzz_1e21_V_per_m2": 4.5, "asymmetry": 0.56, "isotope": "33S", "quadrupole_coupling_size_MHz": 7.56, "highest_NQR_line_MHz": 3.97}, "S5": {"Vzz_1e21_V_per_m2": 4.28, "asymmetry": 0.65, "isotope": "33S", "quadrupole_coupling_size_MHz": 7.18, "highest_NQR_line_MHz": 3.84}}}, "ground_state": {"method": "r²SCAN", "program": "dft", "energy_above_hull_meV_per_atom": 15, "magnetic_order": "none"}, "notes_on_the_results": {"notes": ["By Löwdin's projections, Cu1's d orbitals hold 9.74 electrons, and dxy + dx²−y² − (dxz + dyz)/2 − dz² is +0.03, with z along the axis of Vzz; Cu2's d orbitals hold 9.74 electrons, and dxy + dx²−y² − (dxz + dyz)/2 − dz² is +0.06, with z along the axis of Vzz; Cu3's d orbitals hold 9.75 electrons, and dxy + dx²−y² − (dxz + dyz)/2 − dz² is −0.02, with z along the axis of Vzz. These counts move charge from anions to cations, so they compare only between sites with like neighbours, and to about 0.03 electron. A positive imbalance makes Vzz more positive, but uneven p orbitals, which aren't counted, often outweigh it.", "At Ag, La1, La2, S1, S2, S3, S4 and S5, a coarser mesh of k-points may change the gradient by up to a quarter, or by 0.04 × 10²¹ V/m² where it is small.", "Where the asymmetry is near 1, Vzz's sign and axis say little.", "The remaining notes are on the crystal's structure and ground state.", "The ground state's Fermi level lies about 0.2 eV below a gap of about 1.8 eV, with 1 hole between them for every 21 atoms. A functional without exact exchange, or a high symmetry, can spread out a carrier that the real crystal traps."]}, "run_times": {"this_property": ["r²SCAN single point with electric field gradients, 2 runs (21 atoms): 42 s (240 k-points) and 76 s (480 k-points) on 16 vCPUs (AMD EPYC).", "r²SCAN single point (21 atoms, 240 k-points): 81 s on 16 vCPUs (AMD EPYC).", "Together these used 53 vCPU-minutes."]}}